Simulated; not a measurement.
{"series": "Monolayers of α-In₂Se₃'s type, with X–Al–Se–Al–Te from the bottom", "what_changes": "the element X", "about": "These values are gathered from the members' own records, and the series may have further members that aren't given here. A pair of members is compared in the methods that have both. The methods disagree on it if two put it in opposite orders, each by more than any stated margin, and it's otherwise too close to tell if one is within that margin. Signs are counted likewise. A percentage is null where the mean size is within the margin. Agreement between methods doesn't show that they're right.", "quantities": [{"quantity": "the size of the polarisation, in pC/m", "methods_and_checks": ["Plane-wave PAW DFT in VASP, for free-standing layers with static nuclei, each in its method's own structure. Any values in HSE06 or the RPA are instead single points on the r²SCAN+rVV10 structures. Each layer's type of structure is assumed, and it may never have been made in that form. The cell is hexagonal, with 5 atoms. In the polar form the planes are stacked as AbBcA from the bottom, so that the lower metal is fourfold and the upper one sixfold, and reversal swaps those. The polar shift is the middle anion's height over the metals' mean. A metal counts as sixfold if its second distance to that anion is under 1.38 times its first, unless both metals' are over 1.3 times and they have slid over 0.3 of the lattice constant from the stacking AbCaB. The barrier is the top of the path over the polar form, with that form's lattice held. Polarisations, energies and gaps weren't checked against measurements. r²SCAN+rVV10's polar displacements are 21% off those measured in bulk crystals."], "members": [{"member": "Al₂SeTe₂ (Te–Al–Se–Al–Te from the bottom)", "note": "Its own record lists a doubt.", "r²SCAN+rVV10": 13.49, "r²SCAN": 13.28, "PBEsol": 12.62, "LDA": 12.81, "HSE06": 13.52}, {"member": "Al₂Se₂Te (Se–Al–Se–Al–Te from the bottom)", "note": "Its two polarities differ, and r²SCAN+rVV10's barrier back is 163 meV. In r²SCAN+rVV10, r²SCAN, PBEsol and LDA its energies are single points with 18×18 k-points, which is finer than in most cases. In PBEsol with spin–orbit coupling a gap is under 0.15 eV, or closed. So small a gap is rough, since the k-mesh and the smearing can move it by a few hundredths of an eV or more. Its own record lists a doubt.", "r²SCAN+rVV10": 13.98, "r²SCAN": 13.76, "PBEsol": 12.62, "LDA": 12.89, "HSE06": 14.03}], "agreement": {"margin": 0.1, "all methods": {"on_each_member's_sign": {"agree": 2, "disagree": 0}, "on_each_pair's_order": {"agree": 0, "disagree": 0, "too_close_to_tell": 1}}, "r²SCAN against r²SCAN+rVV10": {"on_each_member's_sign": {"agree": 2, "disagree": 0}, "on_each_pair's_order": {"agree": 1, "disagree": 0}, "mean_difference": -0.215, "mean_absolute_difference_as_percent_of_the_mean_size": 1.6, "mean_absolute_difference_in_changes_between_members_as_percent_of_their_mean_size": 2.0}, "PBEsol against r²SCAN+rVV10": {"on_each_member's_sign": {"agree": 2, "disagree": 0}, "on_each_pair's_order": {"agree": 0, "disagree": 0, "too_close_to_tell": 1}, "mean_difference": -1.12, "mean_absolute_difference_as_percent_of_the_mean_size": 8.1, "mean_absolute_difference_in_changes_between_members_as_percent_of_their_mean_size": 100.0}, "LDA against r²SCAN+rVV10": {"on_each_member's_sign": {"agree": 2, "disagree": 0}, "on_each_pair's_order": {"agree": 0, "disagree": 0, "too_close_to_tell": 1}, "mean_difference": -0.885, "mean_absolute_difference_as_percent_of_the_mean_size": 6.4, "mean_absolute_difference_in_changes_between_members_as_percent_of_their_mean_size": 83.7}, "HSE06 against r²SCAN+rVV10": {"on_each_member's_sign": {"agree": 2, "disagree": 0}, "on_each_pair's_order": {"agree": 1, "disagree": 0}, "mean_difference": 0.04, "mean_absolute_difference_as_percent_of_the_mean_size": 0.3, "mean_absolute_difference_in_changes_between_members_as_percent_of_their_mean_size": 4.1}}}, {"quantity": "the barrier to uniform reversal with the lattice held, in meV per cell", "methods_and_checks": ["Plane-wave PAW DFT in VASP, for free-standing layers with static nuclei, each in its method's own structure. Any values in HSE06 or the RPA are instead single points on the r²SCAN+rVV10 structures. Each layer's type of structure is assumed, and it may never have been made in that form. The cell is hexagonal, with 5 atoms. In the polar form the planes are stacked as AbBcA from the bottom, so that the lower metal is fourfold and the upper one sixfold, and reversal swaps those. The polar shift is the middle anion's height over the metals' mean. A metal counts as sixfold if its second distance to that anion is under 1.38 times its first, unless both metals' are over 1.3 times and they have slid over 0.3 of the lattice constant from the stacking AbCaB. The barrier is the top of the path over the polar form, with that form's lattice held. Polarisations, energies and gaps weren't checked against measurements. r²SCAN+rVV10's polar displacements are 21% off those measured in bulk crystals."], "members": [{"member": "Al₂SeTe₂ (Te–Al–Se–Al–Te from the bottom)", "note": "Its own record lists a doubt.", "r²SCAN+rVV10": 114.87, "r²SCAN": 86.97, "PBEsol": 169.51, "LDA": 164.23, "HSE06": 116.23}, {"member": "Al₂Se₂Te (Se–Al–Se–Al–Te from the bottom)", "note": "Its two polarities differ, and r²SCAN+rVV10's barrier back is 163 meV. In r²SCAN+rVV10, r²SCAN, PBEsol and LDA its energies are single points with 18×18 k-points, which is finer than in most cases. In PBEsol with spin–orbit coupling a gap is under 0.15 eV, or closed. So small a gap is rough, since the k-mesh and the smearing can move it by a few hundredths of an eV or more. Its own record lists a doubt.", "r²SCAN+rVV10": 247.84, "r²SCAN": 236.03, "PBEsol": 162.04, "LDA": 162.66, "HSE06": 243.6}], "agreement": {"margin": 0.5, "all methods": {"on_each_member's_sign": {"agree": 2, "disagree": 0}, "on_each_pair's_order": {"agree": 0, "disagree": 1}}, "r²SCAN against r²SCAN+rVV10": {"on_each_member's_sign": {"agree": 2, "disagree": 0}, "on_each_pair's_order": {"agree": 1, "disagree": 0}, "mean_difference": -19.9, "mean_absolute_difference_as_percent_of_the_mean_size": 10.9, "mean_absolute_difference_in_changes_between_members_as_percent_of_their_mean_size": 12.1}, "PBEsol against r²SCAN+rVV10": {"on_each_member's_sign": {"agree": 2, "disagree": 0}, "on_each_pair's_order": {"agree": 0, "disagree": 1}, "mean_difference": -15.6, "mean_absolute_difference_as_percent_of_the_mean_size": 38.7, "mean_absolute_difference_in_changes_between_members_as_percent_of_their_mean_size": 105.6}, "LDA against r²SCAN+rVV10": {"on_each_member's_sign": {"agree": 2, "disagree": 0}, "on_each_pair's_order": {"agree": 0, "disagree": 1}, "mean_difference": -17.9, "mean_absolute_difference_as_percent_of_the_mean_size": 37.1, "mean_absolute_difference_in_changes_between_members_as_percent_of_their_mean_size": 101.2}, "HSE06 against r²SCAN+rVV10": {"on_each_member's_sign": {"agree": 2, "disagree": 0}, "on_each_pair's_order": {"agree": 1, "disagree": 0}, "mean_difference": -1.44, "mean_absolute_difference_as_percent_of_the_mean_size": 1.5, "mean_absolute_difference_in_changes_between_members_as_percent_of_their_mean_size": 4.2}}}, {"quantity": "the energy with sixfold metals and the middle anion centred (AbCaB) over the polar form's, on that form's lattice, in meV per cell", "methods_and_checks": ["Plane-wave PAW DFT in VASP, for free-standing layers with static nuclei, each in its method's own structure. Any values in HSE06 or the RPA are instead single points on the r²SCAN+rVV10 structures. Each layer's type of structure is assumed, and it may never have been made in that form. The cell is hexagonal, with 5 atoms. In the polar form the planes are stacked as AbBcA from the bottom, so that the lower metal is fourfold and the upper one sixfold, and reversal swaps those. The polar shift is the middle anion's height over the metals' mean. A metal counts as sixfold if its second distance to that anion is under 1.38 times its first, unless both metals' are over 1.3 times and they have slid over 0.3 of the lattice constant from the stacking AbCaB. The barrier is the top of the path over the polar form, with that form's lattice held. Polarisations, energies and gaps weren't checked against measurements. r²SCAN+rVV10's polar displacements are 21% off those measured in bulk crystals."], "members": [{"member": "Al₂SeTe₂ (Te–Al–Se–Al–Te from the bottom)", "note": "Its own record lists a doubt.", "r²SCAN+rVV10": 610.79, "r²SCAN": 668.22, "PBEsol": 419.85, "LDA": 408.99, "HSE06": 640.51}, {"member": "Al₂Se₂Te (Se–Al–Se–Al–Te from the bottom)", "note": "Its two polarities differ, and r²SCAN+rVV10's barrier back is 163 meV. In r²SCAN+rVV10, r²SCAN, PBEsol and LDA its energies are single points with 18×18 k-points, which is finer than in most cases. In PBEsol with spin–orbit coupling a gap is under 0.15 eV, or closed. So small a gap is rough, since the k-mesh and the smearing can move it by a few hundredths of an eV or more. Its own record lists a doubt.", "r²SCAN+rVV10": 477.51, "r²SCAN": 526.75, "PBEsol": 279.87, "LDA": 266.15, "HSE06": 493.48}], "agreement": {"margin": 0.5, "all methods": {"on_each_member's_sign": {"agree": 2, "disagree": 0}, "on_each_pair's_order": {"agree": 1, "disagree": 0}}, "r²SCAN against r²SCAN+rVV10": {"on_each_member's_sign": {"agree": 2, "disagree": 0}, "on_each_pair's_order": {"agree": 1, "disagree": 0}, "mean_difference": 53.3, "mean_absolute_difference_as_percent_of_the_mean_size": 9.8, "mean_absolute_difference_in_changes_between_members_as_percent_of_their_mean_size": 6.1}, "PBEsol against r²SCAN+rVV10": {"on_each_member's_sign": {"agree": 2, "disagree": 0}, "on_each_pair's_order": {"agree": 1, "disagree": 0}, "mean_difference": -194.0, "mean_absolute_difference_as_percent_of_the_mean_size": 35.7, "mean_absolute_difference_in_changes_between_members_as_percent_of_their_mean_size": 5.0}, "LDA against r²SCAN+rVV10": {"on_each_member's_sign": {"agree": 2, "disagree": 0}, "on_each_pair's_order": {"agree": 1, "disagree": 0}, "mean_difference": -207.0, "mean_absolute_difference_as_percent_of_the_mean_size": 38.0, "mean_absolute_difference_in_changes_between_members_as_percent_of_their_mean_size": 7.2}, "HSE06 against r²SCAN+rVV10": {"on_each_member's_sign": {"agree": 2, "disagree": 0}, "on_each_pair's_order": {"agree": 1, "disagree": 0}, "mean_difference": 22.8, "mean_absolute_difference_as_percent_of_the_mean_size": 4.2, "mean_absolute_difference_in_changes_between_members_as_percent_of_their_mean_size": 10.3}}}, {"quantity": "the polar shift, in Å", "methods_and_checks": ["Plane-wave PAW DFT in VASP, for free-standing layers with static nuclei, each in its method's own structure. Any values in HSE06 or the RPA are instead single points on the r²SCAN+rVV10 structures. Each layer's type of structure is assumed, and it may never have been made in that form. The cell is hexagonal, with 5 atoms. In the polar form the planes are stacked as AbBcA from the bottom, so that the lower metal is fourfold and the upper one sixfold, and reversal swaps those. The polar shift is the middle anion's height over the metals' mean. A metal counts as sixfold if its second distance to that anion is under 1.38 times its first, unless both metals' are over 1.3 times and they have slid over 0.3 of the lattice constant from the stacking AbCaB. The barrier is the top of the path over the polar form, with that form's lattice held. Polarisations, energies and gaps weren't checked against measurements. r²SCAN+rVV10's polar displacements are 21% off those measured in bulk crystals."], "members": [{"member": "Al₂SeTe₂ (Te–Al–Se–Al–Te from the bottom)", "note": "Its own record lists a doubt.", "r²SCAN+rVV10": 0.394, "r²SCAN": 0.393, "PBEsol": 0.419, "LDA": 0.417}, {"member": "Al₂Se₂Te (Se–Al–Se–Al–Te from the bottom)", "note": "Its two polarities differ, and r²SCAN+rVV10's barrier back is 163 meV. In r²SCAN+rVV10, r²SCAN, PBEsol and LDA its energies are single points with 18×18 k-points, which is finer than in most cases. In PBEsol with spin–orbit coupling a gap is under 0.15 eV, or closed. So small a gap is rough, since the k-mesh and the smearing can move it by a few hundredths of an eV or more. Its own record lists a doubt.", "r²SCAN+rVV10": 0.383, "r²SCAN": 0.382, "PBEsol": 0.405, "LDA": 0.403}], "agreement": {"margin": 0.01, "all methods": {"on_each_member's_sign": {"agree": 2, "disagree": 0}, "on_each_pair's_order": {"agree": 1, "disagree": 0}}, "r²SCAN against r²SCAN+rVV10": {"on_each_member's_sign": {"agree": 2, "disagree": 0}, "on_each_pair's_order": {"agree": 1, "disagree": 0}, "mean_difference": -0.001, "mean_absolute_difference_as_percent_of_the_mean_size": 0.3, "mean_absolute_difference_in_changes_between_members_as_percent_of_their_mean_size": 0.0}, "PBEsol against r²SCAN+rVV10": {"on_each_member's_sign": {"agree": 2, "disagree": 0}, "on_each_pair's_order": {"agree": 1, "disagree": 0}, "mean_difference": 0.0235, "mean_absolute_difference_as_percent_of_the_mean_size": 6.0, "mean_absolute_difference_in_changes_between_members_as_percent_of_their_mean_size": 27.3}, "LDA against r²SCAN+rVV10": {"on_each_member's_sign": {"agree": 2, "disagree": 0}, "on_each_pair's_order": {"agree": 1, "disagree": 0}, "mean_difference": 0.0215, "mean_absolute_difference_as_percent_of_the_mean_size": 5.5, "mean_absolute_difference_in_changes_between_members_as_percent_of_their_mean_size": 27.3}}}, {"quantity": "the gap, in eV", "methods_and_checks": ["Plane-wave PAW DFT in VASP, for free-standing layers with static nuclei, each in its method's own structure. Any values in HSE06 or the RPA are instead single points on the r²SCAN+rVV10 structures. Each layer's type of structure is assumed, and it may never have been made in that form. The cell is hexagonal, with 5 atoms. In the polar form the planes are stacked as AbBcA from the bottom, so that the lower metal is fourfold and the upper one sixfold, and reversal swaps those. The polar shift is the middle anion's height over the metals' mean. A metal counts as sixfold if its second distance to that anion is under 1.38 times its first, unless both metals' are over 1.3 times and they have slid over 0.3 of the lattice constant from the stacking AbCaB. The barrier is the top of the path over the polar form, with that form's lattice held. Polarisations, energies and gaps weren't checked against measurements. r²SCAN+rVV10's polar displacements are 21% off those measured in bulk crystals."], "members": [{"member": "Al₂SeTe₂ (Te–Al–Se–Al–Te from the bottom)", "note": "Its own record lists a doubt.", "r²SCAN+rVV10": 1.43, "r²SCAN": 1.494, "PBEsol": 1.032, "PBEsol with spin–orbit coupling": 0.742, "LDA": 0.979, "HSE06": 1.743}, {"member": "Al₂Se₂Te (Se–Al–Se–Al–Te from the bottom)", "note": "Its two polarities differ, and r²SCAN+rVV10's barrier back is 163 meV. In r²SCAN+rVV10, r²SCAN, PBEsol and LDA its energies are single points with 18×18 k-points, which is finer than in most cases. In PBEsol with spin–orbit coupling a gap is under 0.15 eV, or closed. So small a gap is rough, since the k-mesh and the smearing can move it by a few hundredths of an eV or more. Its own record lists a doubt.", "r²SCAN+rVV10": 0.686, "r²SCAN": 0.711, "PBEsol": 0.227, "PBEsol with spin–orbit coupling": 0.0, "LDA": 0.19, "HSE06": 0.92}], "agreement": {"margin": 0.02, "all methods": {"on_each_member's_sign": {"agree": 1, "disagree": 0, "too_close_to_tell": 1}, "on_each_pair's_order": {"agree": 1, "disagree": 0}}, "r²SCAN against r²SCAN+rVV10": {"on_each_member's_sign": {"agree": 2, "disagree": 0}, "on_each_pair's_order": {"agree": 1, "disagree": 0}, "mean_difference": 0.0445, "mean_absolute_difference_as_percent_of_the_mean_size": 4.2, "mean_absolute_difference_in_changes_between_members_as_percent_of_their_mean_size": 5.2}, "PBEsol against r²SCAN+rVV10": {"on_each_member's_sign": {"agree": 2, "disagree": 0}, "on_each_pair's_order": {"agree": 1, "disagree": 0}, "mean_difference": -0.428, "mean_absolute_difference_as_percent_of_the_mean_size": 40.5, "mean_absolute_difference_in_changes_between_members_as_percent_of_their_mean_size": 8.2}, "PBEsol with spin–orbit coupling against r²SCAN+rVV10": {"on_each_member's_sign": {"agree": 1, "disagree": 0, "too_close_to_tell": 1}, "on_each_pair's_order": {"agree": 1, "disagree": 0}, "mean_difference": -0.687, "mean_absolute_difference_as_percent_of_the_mean_size": 64.9, "mean_absolute_difference_in_changes_between_members_as_percent_of_their_mean_size": 0.3}, "LDA against r²SCAN+rVV10": {"on_each_member's_sign": {"agree": 2, "disagree": 0}, "on_each_pair's_order": {"agree": 1, "disagree": 0}, "mean_difference": -0.474, "mean_absolute_difference_as_percent_of_the_mean_size": 44.8, "mean_absolute_difference_in_changes_between_members_as_percent_of_their_mean_size": 6.0}, "HSE06 against r²SCAN+rVV10": {"on_each_member's_sign": {"agree": 2, "disagree": 0}, "on_each_pair's_order": {"agree": 1, "disagree": 0}, "mean_difference": 0.274, "mean_absolute_difference_as_percent_of_the_mean_size": 25.9, "mean_absolute_difference_in_changes_between_members_as_percent_of_their_mean_size": 10.6}}}]}